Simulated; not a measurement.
{"formula": "EuCu", "space_group": "Pm-3m", "property": "magnetic ordering temperature, exchange couplings and magnons", "method": {"name": "r²SCAN+U (U = 5.4 eV on Eu) linear response, with a classical Monte Carlo", "program": "The DFT code and UppASD 6.0.2"}, "notes": ["The spins are turned slightly, with all the electrons free to relax, and the energy is mapped on E = −Σ J e·e over pairs of unit vectors, so a positive J favours parallel spins.", "The Curie–Weiss temperature is much rougher than an ordering temperature, and can have the wrong sign where couplings compete.", "A coupling's neighbours are the number of such pairs that an atom of its first site has, on average.", "The remaining notes are on the crystal's structure and ground state.", "A real form can lie above another if it is made at high pressure or temperature. DFT can also misrank two forms, as r²SCAN puts rutile above anatase, and hcp Co above bcc.", "r²SCAN puts Eu's filled 4f levels too high, which narrows the gap of a compound of divalent Eu or closes it, and its volume can be 5% too small.", "r²SCAN can choose the wrong magnetic order in a metal."], "caution": "Some of these results are doubtful; see the notes after them.", "values": {"curie_temperature_K": 212, "mean_field_temperature_K": 232, "curie_weiss_temperature_K": 232, "model_keeps_the_order": true, "magnon_bandwidth_meV": 30, "spin_wave_stiffness_meV_Å2": 103, "exchange_stiffness_pJ_per_m": 6.7, "mean_spins_with_what_they_induce_μB": {"Eu": 7.54}, "chief_couplings": [{"pair": "Eu–Eu", "distance_Å": 3.6, "neighbours": 6, "J_meV": 3.9}, {"pair": "Eu–Eu", "distance_Å": 5.1, "neighbours": 12, "J_meV": -0.25}, {"pair": "Eu–Eu", "distance_Å": 6.24, "neighbours": 8, "J_meV": 2.51}, {"pair": "Eu–Eu", "distance_Å": 7.21, "neighbours": 6, "J_meV": -0.57}, {"pair": "Eu–Eu", "distance_Å": 8.06, "neighbours": 24, "J_meV": 0.4}, {"pair": "Eu–Eu", "distance_Å": 8.83, "neighbours": 24, "J_meV": 0.46}, {"pair": "Eu–Eu", "distance_Å": 10.81, "neighbours": 6, "J_meV": 0.63}, {"pair": "Eu–Eu", "distance_Å": 10.81, "neighbours": 24, "J_meV": 0.07}]}, "structure": {"cell": {"a": 3.604}, "sites": [["Eu", "1a", 0, 0, 0], ["Cu", "1b", 0.5, 0.5, 0.5]], "relaxed_in": "r²SCAN", "starting_structure": "a calculated one from the Materials Project"}, "ground_state": {"method": "r²SCAN", "program": "dft", "energy_above_hull_meV_per_atom": 77, "magnetic_order": "ferromagnetic"}, "notes_on_the_results": {"notes": ["Europium's couplings are weak, so they can be sensitive to the PAW data, to the U, and to the orbitals on which that acts, which here are orthogonalised pseudo-atomic ones.", "In this calculation it is a metal. The moment on Cu (0.19 μB) counts as induced, and not as a spin. Induced moments are by Hirshfeld's partitioning.", "All of one atom's couplings add up to: Eu +59.9 meV. The model fades them out between 12 and 24 Å, and each sum is of the faded ones, though the chief couplings are given whole.", "In the model this order is stable against every small turn, so no spiral, canting or other order lies lower.", "The magnons are from linear spin-wave theory without anisotropy. The higher magnons would be broadened by the electrons' spin flips.", "The response is on a k-mesh of 4,394 points, with a smearing of 0.1 eV.", "A metal's distant couplings converge slowly. In our test on 142 metals of up to 16 atoms, by the force theorem, a k-mesh 1.5 times as fine, with the couplings faded out by 36 Å, changed the mean-field temperature by a median 1%. It changed those stiffnesses and magnon speeds that we would give as values by a median 3%, and one in ten by over 14%, and it reversed the order's stability against small turns in 9 of the metals.", "The remaining notes are on the crystal's structure and ground state.", "The crystal lies 77 meV per atom above another structure of this formula, one from the Materials Project in space group Pnma."]}, "run_times": {"this_property": ["r²SCAN+U single point (2 atoms, 500 k-points, spin-polarised, light settings): 7 s on 4 vCPUs (AMD EPYC).", "r²SCAN+U single point with exchange couplings (2 atoms, 4,394 k-points, spin-polarised): 11 min on 4 vCPUs (Intel Xeon).", "UppASD, classical Heisenberg Monte Carlo temperature scan with the model's ground state and spin waves (1 spin and 618 couplings per cell, supercells of some thousands of spins): 3.9 min on 4 vCPUs (AMD EPYC).", "Together these used 59 vCPU-minutes."]}}